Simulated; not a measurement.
{"formula": "MoPt", "space_group": "Pmma", "property": "relaxed structure and ground state", "method": {"name": "SCAN", "program": "VASP 6.6.1", "in_general": "The crystal is relaxed with density functional theory in VASP, a plane-wave PAW code, using SCAN, a meta-GGA functional, with spin. DFT starts from a learned potential's guess (PET-MAD or PET-OMat) where that lies near the starting structure, and from the starting structure too where the guess goes far. A few collinear magnetic orders are tried wherever a moment survives, and the relaxation keeps the starting symmetry unless such an order lowers it. All this is at 0 K, for perfectly ordered crystals, without zero-point energy, spin–orbit coupling, a Hubbard U or long-range dispersion forces. VASP gives the energies, forces and stresses, and our own optimiser moves the atoms and the cell, with the stress corrected for the finite cutoff."}, "values": {"volume_Å3_per_atom": 14.85, "density_g_per_cm3": 16.27, "formation_energy_eV_per_atom": -0.462, "band_gap_eV": 0.0, "magnetic_order": "none"}, "structure": {"cell": {"a": 4.452, "b": 2.709, "c": 4.926}, "sites": [["Mo", "2e", 0.25, 0, 0.1624], ["Pt", "2f", 0.25, 0.5, 0.6629]], "relaxed_in": "SCAN", "starting_structure": "a calculated one from the Materials Project", "before_relaxation": {"space_group": "Pmma", "cell": {"a": 4.477, "b": 2.734, "c": 4.958}, "sites": [["Mo", "2e", 0.25, 0, 0.1618], ["Pt", "2f", 0.25, 0.5, 0.6627]]}}, "notes_on_the_results": {"notes": ["Relaxed MoPt: space group Pmma, 4 atoms in the primitive cell, 14.85 Å³ per atom, 16.27 g/cm³", "Neighbours: Mo has 4 Mo (2 at 2.71 and 2 at 2.74 Å) and 8 Pt (4 at 2.74 and 4 at 2.81 Å) [anticuboctahedron]. Pt has 4 Pt (2 at 2.71 and 2 at 2.74 Å) and 8 Mo (4 at 2.74 and 4 at 2.81 Å) [anticuboctahedron].", "Formation energy: −0.462 eV per atom, from bcc Mo (space group Im-3m) and fcc Pt (space group Fm-3m, ferromagnetic in SCAN, unlike the real metal).", "Magnetism: no moments. No lower state came from starting with parallel spins.", "Band gap (SCAN): none, so it is a metal. The density of states at the Fermi level, averaged over about 0.1 eV, is 0.52 per eV per atom."]}, "run_times": {"this_calculation": ["VASP, SCAN single point, 3 runs (4 atoms, light settings): from 67 s (90 k-points, spin-polarised) to 1.9 min (400 k-points, spin-polarised) on 4 vCPUs (AMD EPYC), summing to 4.2 min.", "The learned potential PET-OMat, finite-difference Hessian to precondition DFT's relaxation, 2 runs (4 atoms): 10 to 12 s each on 4 vCPUs (AMD EPYC).", "VASP, SCAN relaxation (4 atoms, 320 k-points, 3 steps): 3.2 min on 4 vCPUs (AMD EPYC).", "VASP, SCAN relaxation (4 atoms, 1,800 k-points, 3 steps): 4.2 min on 16 vCPUs (AMD EPYC).", "VASP, SCAN single point with band energies (4 atoms, 756 k-points, bands at 330 k-points): 2.7 min on 16 vCPUs (Intel Xeon).", "Together these used 2.4 vCPU-hours."]}}